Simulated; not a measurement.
{"formula": "RbVWO6", "space_group": "P312", "property": "relaxed structure and formation energy", "method": {"name": "r²SCAN", "program": "dft", "known_error": "On oxides and halides in our tests, it missed measured formation enthalpies by 0.07 eV per atom and volumes by 1% on average. Its competing phases and elements may have used any of our builds. Put on one zero, their energies agreed within 0.13 meV per atom in nine of ten, but about one magnetic run in fifty ended in another state."}, "notes": ["A learned potential took the relaxation's first steps, and DFT finished it. No distortion of lower symmetry was looked for, except any that an order of spins or orbitals brings, so the crystal may be unstable against one.", "The values with spin–orbit coupling rest on a further run, with no atom moved. All the others leave it out.", "The hull is built from a list of measured and predicted phases of these elements, in the same method. Most of those were relaxed by a learned potential and then loosely by DFT, which in a few left the potential's cell as it was.", "In our tests the cohesive energies of 22 transition metals missed by 0.4 eV per atom on average, and a compound carries its elements' errors in proportion.", "The formation energy is relative to bcc Rb, bcc V, bcc W and O₂ molecules.", "Our list of phases has no other structure of this formula, so none was compared.", "In our tests on thirteen oxides of pentavalent V, the gap in r²SCAN was from 13% narrower than the measured one to 30% wider, and more often wider."], "values": {"formation_energy_eV_per_atom": -2.355, "energy_above_hull_meV_per_atom": 100, "cohesive_energy_eV_per_atom": 5.74, "band_gap_eV": 2.09, "gap_is_direct": false, "least_direct_gap_eV": 2.29, "density_g_per_cm3": 4.92, "volume_Å3_per_atom": 15.62, "magnetic_order": "none", "formation_energy_with_spin_orbit_eV_per_atom": -2.349, "band_gap_with_spin_orbit_eV": 2.04, "least_direct_gap_with_spin_orbit_eV": 2.23, "dimensions_of_bonding": 3, "is_polar": false, "nearest_neighbours_Å": {"V–O": 1.87, "W–O": 1.91, "Rb–O": 2.91}, "neighbours": {"Rb": "6 O at 2.91 Å [RbO₆ octahedron, angles 78 to 103°; 6 more O at 3.61 Å]", "V": "6 O at 1.87 Å", "W": "6 O at 1.91 Å", "O": "1 V at 1.87 Å, 1 W at 1.91 Å (V–O–W 102°) and 1 Rb at 2.91 Å"}, "shortest_distances_of_other_pairs_Å": {"V–W": 2.95}, "lowest_mixture_of_other_formulas": [{"formula": "Rb3V5O14", "space_group": "P31m", "share_of_atoms": 0.489, "formation_energy_eV_per_atom": -2.55, "structure_is_from": "the Materials Project"}, {"formula": "Rb2W4O13", "space_group": "P1", "share_of_atoms": 0.422, "formation_energy_eV_per_atom": -2.375, "structure_is_by_analogy": true}, {"formula": "WO3", "space_group": "Pbcn", "share_of_atoms": 0.089, "formation_energy_eV_per_atom": -2.313, "structure_is_from": "the Materials Project"}], "energy_above_that_mixture_meV_per_atom": 100}, "structure": {"cell": {"a": 5.109, "c": 6.218}, "sites": [["Rb", "1a", 0, 0, 0], ["V", "1d", "1/3", "2/3", 0.5], ["W", "1f", "2/3", "1/3", 0.5], ["O", "6l", 0.0059, 0.416, 0.6769]], "relaxed_in": "r²SCAN", "before_relaxation": {"source": "a calculated one from the Alexandria database", "space_group": "P312", "cell": {"a": 5.193, "c": 6.35}, "sites": [["Rb", "1a", 0, 0, 0], ["V", "1d", "1/3", "2/3", 0.5], ["W", "1f", "2/3", "1/3", 0.5], ["O", "6l", 0.0063, 0.4044, 0.6735]]}}, "notes_on_the_results": {"notes": ["Through its 6 O, V shares edges with 3 W. Through its 6 O, W shares edges with 3 V. That count leaves out Rb.", "No moments survive from a start with parallel spins.", "The band gap is indirect, from Γ to a point near k = (0.33, 0.33, 0.17). The least direct gap lies at a point near k = (0.33, 0.33, 0.17). Here k is in the reciprocal axes of the conventional cell."]}, "run_times": {"relaxation_and_ground_state": ["The learned potential PET-OMat, first guess at the structure, which DFT may not use (9 atoms): 9 s on 4 vCPUs (Intel Xeon).", "r²SCAN single point, 3 runs (9 atoms): from 7 s (4×4×4 k-mesh) to 12 s (294 k-points) on 4 vCPUs (Intel Xeon), summing to 31 s.", "r²SCAN relaxation (9 atoms, 81 k-points, 8 steps): 17 s on 4 vCPUs (Intel Xeon).", "r²SCAN single point with band energies, 3 runs (9 atoms, 81 k-points): from 12 s (bands at 21 k-points) to 14 s (bands at 26 k-points) on 4 vCPUs (Intel Xeon), summing to 40 s.", "r²SCAN+SOC single point with band energies (9 atoms, 4×4×4 k-mesh, bands at 11 k-points): 15 s on 4 vCPUs (Intel Xeon).", "Together these used 7.5 vCPU-minutes."]}}